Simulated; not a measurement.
{"fragment": "O3", "formula": "O3", "covered_by": "(Cp)*, 3 in the cell, or 1.6 a nm²", "abbreviations": {"Cp": "cyclopentadienyl, C5H5"}, "face": "Ir(211)", "about": "Part of a network of reactions for the thermal atomic layer deposition of Ir on itself. The slab was cut from the crystal at rev-vdW-DF2's lattice (a = 3.859 Å), and is 8.5 Å thick, with its lowest 50% of atoms held. It has (111) terraces three atoms wide, between (100) steps. In rev-vdW-DF2's tests of this slab with Cl, CO and an adatom, a finer k-mesh than the energies' moved an energy of adsorption by up to 0.008 eV (0.4%), a wider cell (where the site was the same) by 0.009 eV (0.5%), and more held layers by 0.02 eV (1.2%), where the percentages are of those energies' mean size.", "method": "Plane-wave PAW DFT in our DFT code. rev-vdW-DF2 made the structures and vibrations, from starts that learned potentials proposed, and r²SCAN+rVV10, optB88-vdW and RPBE are single points on those structures. optB88-vdW is close kin to rev-vdW-DF2, so their agreement shows little. RPBE has no dispersion, so it binds large fragments too weakly, to the slab and to each other. A star marks what is adsorbed. Energies are electronic, with no zero-point energy unless they say so. PET-MAD ran with D3 dispersion. The slab is Ir120, with its lowest 60 atoms held, in a cell of 1.82 nm² by 27.5 Å, with a dipole correction. Its k-mesh is 2×2 shifted for structures and 2×2 shifted for energies, which are extrapolated from a Gaussian smearing of 0.2 eV. Each energy had a search for lower electronic states. rev-vdW-DF2's also tested for a magnet, and the other methods have spin only where it found one. In a bond or a structure the slab's atoms are marked (s) and the layer's (l), and z is from the slab's highest atom under the layer alone. Atoms count as bonded within 1.22 times the sum of their covalent radii plus 0.1 Å, and hollows of different stacking aren't told apart. Wavenumbers are with the slab held still, so by the reduced mass the stretch of a bond to one of its atoms is too low, by up to about half where that atom is much the lighter. The layer is held still too, so the stretch of a heavy atom's bond to one of its light atoms can be several times too low. The layer's copies are spectators, and whatever the equation names is added to them. Every structure has that same count, which stay whole on the slab but are arranged anew, and its energy is taken against the layer alone, as its own search arranged it, which needn't be the lowest way. What is added can squeeze the spectators into the rest of a small cell, which can cost more than on a wide face at this coverage. Only a metal atom that is added, bare or in a complex, may bond to spectators, and not if one of its ligands is their like. Any other bond to one counts as another species, and so as another step. Whether such a layer would form, or last at a process's temperature, isn't tested here.", "the_layer_alone_in_rev-vdW-DF2": {"copies_by_their_bonds": {"C to 1 Ir (×5)": 3}}, "known_errors": ["Against 9 binding energies of H, O and small molecules on Ru, Rh and Ir, derived from measurements, the mean absolute error was 0.33 eV (29% of the mean size) in rev-vdW-DF2, 0.49 (43%) in r²SCAN+rVV10, 0.33 (29%) in optB88-vdW and 0.29 (25%) in RPBE. In rev-vdW-DF2, all of them were too strong. RPBE's error is mostly that of NH₃ and two alkanes, which it binds too weakly or not at all. In rev-vdW-DF2, 7 differences between them of over 0.2 eV (0.61 on average) were 25% off, and 100% had the right sign. So rev-vdW-DF2 missed our pass mark (0.2 eV and 25%, with differences under 50% off and 85% right in sign). Trends between faces are barely tested. No measured case had a halogen, a precursor or a large ligand, or was on Mo or a compound.", "That check is of clean faces. Among spectators only two values were checked, water's binding among O on Ru and CO's barrier to burning among O on Rh (with 0.44 of a layer, against the measured 0.5), and the mean absolute error was 0.18 eV (20% of the mean size) in rev-vdW-DF2, 0.33 (37%) in r²SCAN+rVV10, 0.18 (21%) in optB88-vdW and 0.27 (30%) in RPBE. These are too few for a pass.", "A lower arrangement may exist. A fragment that is no step's reactant has seldom had such a start.", "Of 161 random states and tops on covered faces, a search twice as long from another seed found one lower by over 0.1 eV for 29 (18%), by 1.12 eV at most, and only a higher one for 25. It found one for 1 of the 2 that had none.", "In 14 random cases with no spin in the narrower cells, VASP's r²SCAN+rVV10 gave the saddles' heights over their two ends within 0.008 eV of this program's on average (1.0% of their mean size), and 0.04 eV at worst."], "search": "The learned potential PET-MAD relaxed 56 starts, and then 32 changes to the lowest. The starts brought the free molecule down onto the layer or into a hole in it, or took its poses from the clean face, so a lower form may lie behind a barrier. Some were set aside, as it broke up (44 starts); it bonded to a spectator (2 starts). Another learned potential relaxed the lowest again. DFT relaxed 5 of the proposed structures.", "reaction": "O3(g) → O3*", "its_energy_eV": {"covered": {"rev-vdW-DF2": -0.77, "r²SCAN+rVV10": -0.82, "optB88-vdW": -0.89, "RPBE": -0.44, "range": "0.45 eV, 62% of their mean size (0.12 eV without RPBE)", "signs": "agree"}}, "entrance": "PET-MAD pressed the molecule through the layer onto the slab and lifted it off in several ways, and DFT relaxed only the highest point of the lowest one or two, with the height of its centre held and springs that keep its bonds from stretching far, which can raise it. A point whose layer then moved by over 0.8 Å is passed over, so the easiest way in may be lower. It lay 3.6 Å from the slab, and at -0.64 eV against the free molecule in rev-vdW-DF2. So no clear barrier over the gas was seen, but the potential may hide one further in. The layer moved by up to 0.8 Å in that relaxation, so a point further in may lie higher.", "in_rev-vdW-DF2": {"bonded": "it lies clear of the slab", "bonded_on_the_clean_face": "O to 1 Ir (×2)", "bonds_to_the_slab_Å": "none, and the nearest contact is 4.42 Å", "own_bonds_Å": {"O1–O2": 1.32, "O2–O3": 1.31}, "bader_charge_e": -0.48, "bader_charges_e": {"O1": -0.32, "O2": 0.12, "O3": -0.28}, "work_function_eV": {"the_layer_alone": 4.24, "with_it": 4.93}, "moment_of_the_cell_μB": 0.49, "wavenumbers_cm-1": "33 50 54 64 86 137 647 918 1037", "to_the_nearest_spectators_Å": ["O1–H(l) 2.28", "O1–H(l) 2.29", "O3–H(l) 2.36"], "structure_Å": "O1 0.00 0.00 3.23; O2 0.08 0.86 4.22; O3 -0.52 2.01 4.04; H(l) -0.87 -1.77 2.09; H(l) -2.11 0.56 2.52; H(l) 0.30 2.39 1.85"}, "notes": ["Some of the clean face's values are from a cell of another width.", "O3* is bound differently on the clean face (O to 1 Ir (×2)), so the two faces' values are of unlike states."], "doubts": ["Some of these results are doubtful; see the notes after them."], "notes_on_the_results": {"doubts": ["O3* has no bond to the surface, but a Bader charge of -0.48 e in rev-vdW-DF2. The energy of such a transfer of charge depends on the cell's area, and these functionals tend to overstate it.", "In rev-vdW-DF2 4 of 5 starts of O3* didn't stay as they were. The lowest of those became O2* + O*, 3.61 eV below the given state, which may be short-lived.", "On PET-MAD 45 of 56 starts of O3* broke up, so it may split where it reaches the slab, as most of those starts put it in a ready hole in the layer. Its state is only the lowest that stayed whole.", "O3* on the clean face has an imaginary mode, of 275i cm⁻¹, so a lower structure may lie near.", "In rev-vdW-DF2 4 of 5 starts of O3* on the clean face didn't stay as they were. The lowest of those became O2* + O*, 1.35 eV below the given state, which may be short-lived.", "On PET-MAD 105 of 112 starts of O3* on the clean face broke up, so it may split as it lands. Its state is only the lowest that stayed whole."]}, "run_times": ["a search for a fragment's layers with the learned potential PET-MAD (220 atoms): 7,544 s on 16 vCPUs (AMD EPYC).", "anneals by molecular dynamics, and relaxations with a learned potential, and not DFT (150 atoms): 92 s on one shared H100.", "relaxations with a learned potential, and not DFT, 2 runs (150 to 153 atoms): 2 s each on one shared H100.", "rev-vdW-DF2 relaxation of a slab in our DFT code, 13 runs (150 to 153 atoms): 554 to 3,209 s each on 16 vCPUs (AMD EPYC, Intel Xeon).", "rev-vdW-DF2 single point on a slab in our DFT code, with a search for lower electronic states, 6 runs (150 to 153 atoms): 77 to 1,826 s each on 16 vCPUs (AMD EPYC, Intel Xeon).", "a search for a fragment's poses with the learned potential PET-MAD (123 atoms): 1,400 s on 16 vCPUs (Intel Xeon).", "a search for a fragment's poses among spectators with the learned potential PET-MAD (153 atoms): 1,213 s on 16 vCPUs (AMD EPYC).", "r²SCAN+rVV10 single point on a slab in our DFT code, with a search for lower electronic states, 4 runs (150 to 153 atoms): 275 to 1,435 s each on 16 vCPUs (AMD EPYC, Intel Xeon).", "optB88-vdW single point on a slab in our DFT code, with a search for lower electronic states, 4 runs (150 to 153 atoms): 197 to 561 s each on 16 vCPUs (AMD EPYC, Intel Xeon).", "RPBE single point on a slab in our DFT code, with a search for lower electronic states, 4 runs (150 to 153 atoms): 76 to 1,479 s each on 16 vCPUs (AMD EPYC, Intel Xeon).", "rev-vdW-DF2 relaxation with a molecule's height held in our DFT code, with the learned potential PET-MAD choosing the steps, 2 runs (153 atoms): 238 to 2,494 s each on 16 vCPUs (AMD EPYC, Intel Xeon).", "rev-vdW-DF2 force constants of an adsorbate by finite differences in our DFT code (153 atoms): 891 s on 16 vCPUs (AMD EPYC)."]}